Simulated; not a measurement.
{"formula": "Cs3Ca2USe6", "space_group": "C2/m", "property": "effective masses", "method": {"name": "r²SCAN+rVV10 without spin–orbit coupling or phonons, as the bare bands' conductivity masses, averaged over each edge's carriers at 300 K", "program": "The DFT code and BoltzTraP2 26.3.1"}, "notes": ["A carrier's mass is the harmonic mean over directions.", "The distance to the next band is the least at one k-point, among the states within 0.1 eV of the edge.", "The masses are averaged over magnetic domains.", "The moments are held in their order, which a real crystal may have lost at 300 K. Another order, even of nearly the same energy, can halve or double a heavy mass.", "Values are capped at 50 mₑ. A heavier mass is only rough, and the interpolation's noise can make it far too light.", "In reality an actinide's 5f bands are much changed by spin–orbit coupling and by correlation, which are left out, so the figures for any edge that is made of them are only a rough guide.", "The remaining notes are on the crystal's structure and ground state.", "A partly filled 5f shell has several states in r²SCAN, and a calculation can end in one that is up to 0.1 eV per atom above the lowest, with another gap and another ranking of the magnetic orders.", "The ground state's moments on uranium are the spins alone, without the orbital moments that spin–orbit coupling brings. The real moments on uranium, and their order, may be quite different, or they may vanish.", "r²SCAN puts the filled 5f levels of uranium too high and the empty ones too low, so the real gap may be much wider than r²SCAN's.", "With spin–orbit coupling a gap in r²SCAN+rVV10 is usually too narrow, so it needn't be nearer the real one than the gap without.", "r²SCAN+rVV10 can choose the wrong magnetic order, or give one to a crystal that really has none."], "caution": "Some of these results are doubtful; see the notes after them.", "values": {"electron_mass_mₑ": 7.7, "electron_masses_by_direction_mₑ": {"along b": 4.1, "along a": 8.4, "normal to the ab plane": 34}, "electron_density_of_states_mass_mₑ": 7.5, "effective_density_of_conduction_states_at_300_K_per_cm3": 5.2e+20, "distance_to_the_next_conduction_band_of_its_spin_eV": 0.0, "hole_mass_mₑ": "over 50", "hole_masses_by_direction_mₑ": {"at 2° from a": "over 50", "along b": "over 50", "at 2° from the normal to the ab plane": "over 50"}, "hole_density_of_states_mass_mₑ": 21, "effective_density_of_valence_states_at_300_K_per_cm3": 2.4e+21, "distance_to_the_next_valence_band_of_its_spin_eV": 0.26}, "structure": {"cell": {"a": 7.398, "b": 12.795, "c": 8.629, "beta": 106.45}, "sites": [["Cs", "2a", 0, 0, 0], ["Cs", "4g", 0, 0.325, 0], ["Ca", "4h", 0, 0.1659, 0.5], ["U", "2d", 0, 0.5, 0.5], ["Se", "4i", 0.2518, 0, 0.69], ["Se", "8j", 0.2181, 0.3438, 0.6856]], "relaxed_in": "r²SCAN+rVV10", "starting_structure": "a calculated one from the Alexandria database"}, "ground_state": {"method": "r²SCAN+rVV10", "program": "dft", "energy_above_hull_meV_per_atom": 0, "magnetic_order": "antiferromagnetic"}, "notes_on_the_results": {"notes": ["Holes: 3600 mₑ at 2° from a, 6600 along b and 39000 at 2° from the normal to the ab plane, with a harmonic mean of 6600. Their density-of-states mass, with all bands and valleys, is 21.0 mₑ. At the edge's own wavevector, the next band of its spin lies 0.34 eV lower. Among the states within 0.1 eV of the edge, that vertical distance falls to about 0.26 eV.", "HSE06 puts a band edge in another valley, so the masses may differ from these.", "The magnetic cell is twice as large as the crystal's primitive cell. That folds the bands, so the next band can be the same one, brought from another wavevector.", "The remaining notes are on the crystal's structure and ground state.", "The spins lie 7.4 Å or more apart and hardly couple, so they would be paramagnetic at all but the lowest temperatures.", "The ground state's band edges weren't searched for again with spin–orbit coupling, so its gap with that may be too wide."], "on_the_method": {"known_error": "We have no test on magnets or on bands as narrow as its electrons' and holes', whose masses depend strongly on the functional, and whose real carriers often hop as small polarons."}}, "run_times": {"this_property": ["r²SCAN+rVV10 single point with band energies, 6 runs (24 atoms, 48 k-points, spin-polarised): from 72 s (bands at 1 k-point) to 8.4 min (bands at 320 k-points) on 16 vCPUs (Intel Xeon), summing to 23 min.", "BoltzTraP2, band interpolation and Boltzmann transport (24 atoms, 22 bands, 324 irreducible k-points): 10 s on 4 vCPUs (AMD EPYC).", "Together these used 6.1 vCPU-hours."]}}